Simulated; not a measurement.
{"formula": "LiTa3Rh4Sb4", "space_group": "I-42m", "property": "effective masses", "method": {"name": "r²SCAN without spin–orbit coupling or phonons, as the bare bands' conductivity masses, averaged over each edge's carriers at 300 K", "program": "The DFT code and BoltzTraP2 26.3.1", "known_error": "We have no test on the edges of a gap that may lie between d levels, whose masses depend strongly on the functional."}, "notes": ["A carrier's mass is the harmonic mean over directions.", "The distance to the next band is the least at one k-point, among the states within 0.1 eV of the edge.", "Spin–orbit coupling on its heavy atoms can change the masses markedly.", "Coordinates of k are in the reciprocal axes of the conventional cell."], "caution": "The crystal's structure or ground state is in some doubt; see the notes after the results.", "values": {"electron_mass_mₑ": 0.5, "electron_masses_by_direction_mₑ": {"in the ab plane": 0.66, "along c": 0.34}, "electron_density_of_states_mass_mₑ": 0.5, "effective_density_of_conduction_states_at_300_K_per_cm3": 9e+18, "conduction_bottom_at": "zone-boundary point k = (0, 0, 1)", "distance_to_the_next_conduction_band_eV": 0.34, "hole_mass_mₑ": 0.74, "hole_masses_by_direction_mₑ": {"in the ab plane": 0.5, "along c": 21}, "hole_density_of_states_mass_mₑ": 2.1, "effective_density_of_valence_states_at_300_K_per_cm3": 7.9e+19, "valence_top_at": "zone-boundary point k = (0.5, 0.5, 0.5)", "distance_to_the_next_valence_band_eV": 0.04}, "structure": {"cell": {"a": 6.168, "c": 12.242}, "sites": [["Li", "2a", 0, 0, 0], ["Ta", "2b", 0, 0, 0.5], ["Ta", "4d", 0, 0.5, 0.25], ["Rh", "8i", 0.2343, 0.2343, 0.3688], ["Sb", "4c", 0, 0.5, 0], ["Sb", "4e", 0, 0, 0.2374]], "relaxed_in": "r²SCAN", "starting_structure": "a calculated one from the Open Quantum Materials Database"}, "ground_state": {"method": "r²SCAN", "program": "dft", "energy_above_hull_meV_per_atom": 0, "magnetic_order": "none"}, "notes_on_the_results": {"notes": ["The remaining notes are on the crystal's structure and ground state.", "Without spin–orbit coupling, a narrow gap in r²SCAN of a compound of Sb, Te, Hg or Tl can be too wide as well as too narrow."]}, "run_times": {"this_property": ["r²SCAN single point with band energies (12 atoms, 5×5×5 k-mesh, bands at 30 k-points): 18 s on 4 vCPUs (Intel Xeon).", "r²SCAN single point with band energies, 5 runs (12 atoms, 5×5×5 k-mesh): from 27 s (bands at 173 k-points) to 50 s (bands at 320 k-points) on 16 vCPUs (Intel Xeon), summing to 3.2 min.", "BoltzTraP2, band interpolation and Boltzmann transport (12 atoms, 6 bands, 600 irreducible k-points): 14 s on 4 vCPUs (Intel Xeon).", "Together these used 54 vCPU-minutes."]}}